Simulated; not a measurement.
{"formula": "Sr2VO4", "space_group": "Pna2_1", "property": "band gap and magnetic moments under pressure", "method": {"name": "r²SCAN+U (U = 1 eV on V), from cells of slightly less and more volume with the shape and atoms relaxed, at 0 K", "program": "dft", "known_error": "In our tests of r²SCAN on nine mostly stiff crystals without moments, the gap's dE/d ln V was on average 1.0 eV from the measured one and its dE/dP 7 meV per GPa, though a soft crystal's error per GPa can be many times that, and those tests say nothing of a magnet's slopes."}, "notes": ["The remaining notes are on the crystal's structure and ground state.", "r²SCAN+U can choose the wrong magnetic order, or give one to a crystal that really has none.", "A U can give moments to a compound with one d electron that really has none, as it does the metal SrVO₃, and VO₂, whose ions really pair."], "caution": "Some of these results are doubtful; see the notes after them.", "values": {"gap_slope_with_pressure_meV_per_GPa": 0.9, "gap_slope_with_log_volume_eV": -0.06, "least_direct_gap_slope_with_log_volume_eV": -0.1, "log_moment_slope_with_log_volume": 0.04, "hydrostatic_bulk_modulus_GPa": 75.0}, "measured": ["Measured on Sr2VO4 (I4/mmm): bulk modulus 135 GPa (powder, Vinet fit)."], "structure": {"cell": {"a": 14.03, "b": 5.805, "c": 10.136}, "sites": [["Sr", "4a", 0.0493, 0.2311, 0], ["Sr", "4a", 0.1205, 0.1903, 0.3569], ["Sr", "4a", 0.1301, 0.7292, 0.778], ["Sr", "4a", 0.2049, 0.6919, 0.1333], ["V", "4a", 0.0283, 0.2754, 0.6471], ["V", "4a", 0.2227, 0.6974, 0.4886], ["O", "4a", 0.0273, 0.4695, 0.2174], ["O", "4a", 0.012, 0.0647, 0.7693], ["O", "4a", 0.046, 0.7837, 0.0047], ["O", "4a", 0.1384, 0.3854, 0.5845], ["O", "4a", 0.1222, 0.8641, 0.5362], ["O", "4a", 0.2089, 0.4501, 0.9251], ["O", "4a", 0.1992, 1.14, 0.1315], ["O", "4a", 0.2426, 0.5074, 0.3535]], "relaxed_in": "r²SCAN+U (U = 1 eV on V)", "starting_structure": "a calculated one from the Materials Project"}, "ground_state": {"method": "r²SCAN+U", "program": "dft", "energy_above_hull_meV_per_atom": 8, "band_gap_eV": 1.13, "magnetic_order": "antiferromagnetic"}, "notes_on_the_results": {"notes": ["With 2% less and more volume (steps of 0.02 in ln V), and the shape and atoms relaxed, in the same magnetic order, the pressure changes by +1.60 and −1.41 GPa, which is a bulk modulus of 75.0 GPa. Each 1% of volume changes a by 0.41%, b by 0.44% and c by 0.15%.", "The r²SCAN+U gap changes by 0 meV when squeezed and by −3 meV when stretched, so dE/d ln V is −0.06 eV and dE/dP is 0.9 meV per GPa. The two sides differ, so that slope is rough.", "The least direct gap changes by −1 meV when squeezed and by −5 meV when stretched, so its dE/d ln V is −0.10 eV and its dE/dP is 1.3 meV per GPa. The two sides differ, so that slope is rough.", "The integral of the spin density's size, which is 0.17 μB per atom, changes by −0.10% when squeezed and by +0.07% when stretched, so d ln m/d ln V is 0.04.", "A slope of under 1 eV in the volume is within the method's error, so even its sign is unsure.", "The remaining notes are on the crystal's structure and ground state.", "The crystal's relaxation moved far from the starting structure.", "Another structure of this formula, a measured one (COD 1008477) in space group I4/mmm, lies 8 meV per atom below the crystal."]}, "run_times": {"this_property": ["r²SCAN+U relaxation in a fixed cell, 6 runs (56 atoms, 48 k-points, spin-polarised): from 6.0 min (4 steps) to 8.7 min (6 steps) on 16 vCPUs (AMD EPYC), summing to 42 min.", "r²SCAN+U single point with band energies, 3 runs (56 atoms, 48 k-points, spin-polarised): from 3.1 min (bands at 36 k-points) to 6.2 min (bands at 86 k-points) on 16 vCPUs (AMD EPYC), summing to 13 min.", "Together these used 15 vCPU-hours."]}}